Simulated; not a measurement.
{"formula": "SrAg2F8", "space_group": "I422", "property": "Raman spectrum", "method": {"name": "harmonic modes at Γ, from force constants, Born charges and Raman tensors by perturbation theory in r²SCAN, with Placzek's formula for a powder's areas at 532 nm and 300 K, off resonance", "program": "The DFT code, with our own scripts for the modes, their symmetries and their areas", "known_error": "In our tests on 40 insulators, half of 110 measured Raman lines were met within 1.4%, and nine in ten within 7%; the line of largest area was the one that is measured strongest in 8 of 10 crystals (whose spectra we took from memory), and no efficiency was set against a measured one."}, "notes": ["Strongest means of largest area. Widths aren't calculated, and a narrow line may stand taller.", "Stability away from Γ wasn't calculated.", "The remaining notes are on the crystal's structure and ground state.", "In our tests on oxides and fluorides of Cu or Ag that is beyond divalent, the gap in r²SCAN was typically 45 to 65% narrower than HSE06's, which may itself be too wide."], "caution": "Some of these results are doubtful; see the notes after them.", "structure": {"cell": {"a": 5.58, "c": 11.258}, "sites": [["Ag", "4d", 0, 0.5, 0.25], ["Sr", "2a", 0, 0, 0], ["F", "16k", 0.1705, 0.3194, 0.8684]], "relaxed_in": "r²SCAN", "starting_structure": "a calculated one, made by putting other elements into a structure from the Materials Project or the Crystallography Open Database and relaxing it with the learned potential PET-OMat"}, "values": {"lines_allowed_by_symmetry": 18, "strongest_line_cm-1": 529, "strongest_line_percent_of_area": 46, "strongest_line_efficiency_1e-9_per_cm_per_sr": 330, "total_efficiency_1e-9_per_cm_per_sr": 730, "lines": [{"frequency_cm-1": 39, "symmetry": "B1", "area_percent_of_strongest": null, "kinetic_energy_and_motion": "F 52%, Ag 48%; shifts AgF₄ groups"}, {"frequency_cm-1": 51, "symmetry": "E", "area_percent_of_strongest": 5, "kinetic_energy_and_motion": "F 93%; turns AgF₄ groups"}, {"frequency_cm-1": 148, "symmetry": "B1", "area_percent_of_strongest": 20, "kinetic_energy_and_motion": "F 89%; turns AgF₄ groups"}, {"frequency_cm-1": 169, "symmetry": "E", "area_percent_of_strongest": 18, "kinetic_energy_and_motion": "F 97%; turns AgF₄ groups"}, {"frequency_cm-1": 226, "symmetry": "A1", "area_percent_of_strongest": 18, "kinetic_energy_and_motion": "F 100%; bends AgF₄ groups"}, {"frequency_cm-1": 240, "symmetry": "B2", "area_percent_of_strongest": 13, "kinetic_energy_and_motion": "F 100%; bends AgF₄ groups"}, {"frequency_cm-1": 480, "symmetry": "E", "area_percent_of_strongest": 17, "kinetic_energy_and_motion": "F 100%; stretches Ag–F antisymmetrically"}, {"frequency_cm-1": 529, "symmetry": "A1", "area_percent_of_strongest": 100, "kinetic_energy_and_motion": "F 100%; stretches Ag–F symmetrically"}, {"frequency_cm-1": 535, "symmetry": "B2", "area_percent_of_strongest": 20, "kinetic_energy_and_motion": "F 100%; stretches Ag–F symmetrically"}], "other_lines_cm-1": [103, 141, 195, 248, 255, 265, 266, 572, 579], "optical_modes_by_where_symmetry_allows_them": {"Raman": "3A1 + 4B1 + 3B2", "infrared": "4A2", "Raman and infrared": "8E"}, "mean_electronic_permittivity": 2.54}, "ground_state": {"method": "r²SCAN", "program": "dft", "energy_above_hull_meV_per_atom": 0, "magnetic_order": "none"}, "notes_on_the_results": {"notes": ["Of the 18 lines, 9 are described in full. What is described has about 96% of the area, and takes in the 8 strongest above 50 cm⁻¹.", "Its lines under 50 cm⁻¹ aren't counted among the strongest, in the shares or in the efficiencies. They lie close to the laser's own line, and their areas go nearly as the inverse square of an unsure frequency. As calculated, and in percent of the strongest line above 50 cm⁻¹, the area is 11 at 39 cm⁻¹.", "With a least direct gap of only 2.09 eV in r²SCAN, the Raman strengths are rough, and in our test a gap of 1.2 eV gave ZnO the wrong strongest line. They grow fast as a gap narrows, so any error in the gap shows in them, and a laser of 2.33 eV that is near the real gap, or above it, gives other strengths, by resonance.", "Polar modes are given at their transverse frequencies, with only the Raman area that is scattered near those. Their longitudinal and oblique waves scatter at other frequencies, up to 631 cm⁻¹, and are left out of the lines, the total and the shares."]}, "run_times": {"this_property": ["r²SCAN DFPT Γ-point phonons, permittivity and Born charges with their ground state (11 atoms, 5×5×5 k-mesh, 6×6×6 k-mesh for the field's response in a reduced basis): 4.6 min on 16 vCPUs (Intel Xeon).", "r²SCAN DFPT Raman tensors and χ⁽²⁾ with their ground state (11 atoms, 4×4×4 k-mesh, 4×4×4 k-mesh for the field's response in a reduced basis): 4.4 min on 16 vCPUs (Intel Xeon).", "Together these used 2.4 vCPU-hours."]}}